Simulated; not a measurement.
{"formula": "BaMgCu2", "space_group": "P6_3/mmc", "property": "electric field gradients and quadrupole couplings", "method": {"name": "r²SCAN", "program": "dft", "known_error": "In our tests on 74 crystals, 83 quadrupole couplings of various elements lay typically 10% from the measured ones, and within 25% four times in five, though small ones can be far off."}, "notes": ["The gradients are for atoms at rest. Vzz is the tensor's principal value of largest size. A coupling is the size of eQVzz/h, for the isotope's tabulated quadrupole moment Q (Stone, IAEA, INDC(NDS)-0833, 2021)."], "caution": "Some of these results are doubtful; see the notes after them.", "structure": {"cell": {"a": 4.54, "c": 11.163}, "sites": [["Ba", "2c", "1/3", "2/3", 0.25], ["Mg", "2a", 0, 0, 0], ["Cu", "4f", "1/3", "2/3", 0.5299]], "relaxed_in": "r²SCAN", "starting_structure": "a calculated one from the Alexandria database"}, "values": {"sites": {"Ba": {"Vzz_1e21_V_per_m2": -8.97, "asymmetry": 0.0, "isotope": "137Ba", "quadrupole_coupling_size_MHz": 51.2, "highest_NQR_line_MHz": 25.6}, "Mg": {"Vzz_1e21_V_per_m2": 2.85, "asymmetry": 0.0, "isotope": "25Mg", "quadrupole_coupling_size_MHz": 13.7, "highest_NQR_line_MHz": 4.12}, "Cu": {"Vzz_1e21_V_per_m2": 5.62, "asymmetry": 0.0, "Vzz_axis": "along c", "isotope": "63Cu", "quadrupole_coupling_size_MHz": 29.9, "highest_NQR_line_MHz": 15.0}}}, "ground_state": {"method": "r²SCAN", "program": "dft", "energy_above_hull_meV_per_atom": 61, "magnetic_order": "none"}, "notes_on_the_results": {"notes": ["By Löwdin's projections, Cu's d orbitals hold 9.83 electrons, and dxy + dx²−y² − (dxz + dyz)/2 − dz² is 0.00, with z along the axis of Vzz. These counts move charge from anions to cations, so they compare only between sites with like neighbours, and to about 0.03 electron. A positive imbalance makes Vzz more positive, but uneven p orbitals, which aren't counted, often outweigh it.", "At Ba and Mg, a coarser mesh of k-points may change the gradient by up to a quarter, or by 0.04 × 10²¹ V/m² where it is small."]}, "run_times": {"this_property": ["r²SCAN single point with electric field gradients (8 atoms, 2,592 k-points): 14 s on 16 vCPUs (AMD EPYC).", "r²SCAN single point with electric field gradients (8 atoms, 1,176 k-points): 24 s on 4 vCPUs (AMD EPYC).", "r²SCAN single point (8 atoms, 605 k-points): 16 s on 4 vCPUs (AMD EPYC).", "Together these used 6.4 vCPU-minutes."]}}